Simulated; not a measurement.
{"formula": "Ba2NiZn4", "space_group": "I4/mmm", "property": "Bader charges", "method": {"name": "r²SCAN, with Bader's analysis of the density", "program": "our DFT code", "known_error": "In our tests on over 100 crystals, our DFT code's and VASP's mean charges of an element differed by 0.01 e in the median, and by about 0.3 e at most, in perchlorates, where our DFT code's match a calculation with all the electrons."}, "notes": ["Sites are numbered by element in the order of the structure's list, and are given only where an element's atoms differ by 0.05 e or more.", "A Bader charge is not an oxidation state: in a salt it's usually smaller, and in an alloy it also counts how the atoms share the space.", "Our own script averages the atoms' charges, and gives any maximum of the density on a bond between two like atoms of a non-metal or metalloid to those atoms.", "Electrons between the atoms, as in an electride, count as an atom's unless the density has a maximum there."], "values": {"mean_charges_e": {"Ba": 1.17, "Ni": -0.73, "Zn": -0.4}, "charges_of_unlike_sites_e": {"Zn1": -0.12, "Zn2": -0.68}, "mean_basin_volumes_Å3": {"Ba": 31.7, "Ni": 16.8, "Zn": 27.2}}, "structure": {"cell": {"a": 4.707, "c": 17.059}, "sites": [["Ba", "4e", 0, 0, 0.3482], ["Ni", "2a", 0, 0, 0], ["Zn", "4c", 0, 0.5, 0], ["Zn", "4e", 0, 0, 0.1328]], "relaxed_in": "r²SCAN", "starting_structure": "a calculated one from the Alexandria database"}, "ground_state": {"method": "r²SCAN", "program": "our DFT code", "energy_above_hull_meV_per_atom": 86, "magnetic_order": "none"}, "run_times": {"this_property": ["Our DFT code, r²SCAN single point with Bader charges (7 atoms, 512 k-points): 22 s on 4 vCPUs (AMD EPYC)."]}}